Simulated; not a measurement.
{"formula": "GaAs", "crystal": "GaAs", "space_group": "F-43m", "property": "how much a point defect lowers the lattice thermal conductivity", "of": {"defect": "Sb on Ga's site", "site": "4a (0, 0, 0)", "charge": 2, "unpaired_electrons": 0, "guest's_distance_from_that_site_in_r²SCAN_Å": 0.01, "masses_amu": {"Sb": 121.8, "Ga": 69.7}, "1e20_per_cm3_as_percent_of_the_atoms": 0.23}, "series": ["Defects on Ga's site in GaAs, at a charge of +2, as scatterers of heat", "Sb on Ga's site in GaAs, at each charge, as a scatterer of heat", "Sb on Ga's site in different crystals, at a charge of +2, as a scatterer of heat"], "method": {"programs": "VASP 6.6.1 for the forces, phono3py 4.13 for three-phonon scattering and the Boltzmann equation, FourPhonon 1.3 for four-phonon scattering, and our own scripts for the sum over the three lowest branches, isotope scattering (by Tamura's formula), relaxations, force constants and T-matrix", "steps": ["The defect's spin and starting structure were taken from a separate search of ours in VASP, among several structures. By that search's energies in r²SCAN, set against HSE06's band edges, this is its stable charge for Fermi levels from 0 to 0.65 eV above the valence-band top, in a gap of 1.36 eV.", "It was relaxed in r²SCAN in supercells of 64 and 216 sites, and from r²SCAN's structure in HSE06 and in PBEsol in 64, each at that method's own lattice constants, in a uniform background charge. Since one k-point can distort a defect in the small supercell, r²SCAN relaxed it there with 4 symmetric ones, and the force that one alone then leaves was taken out of the other two methods' relaxations. Its distances and stretching constants are given for the large supercell in r²SCAN, and for the small one in the other two.", "In each of those, force constants were calculated for the guest and its first neighbours, and for any far-moved or spin-bearing atoms and their neighbours, by moves of ±0.02 Å, with symmetry used for equivalent atoms. In r²SCAN's small supercell that was done for the nearest 17 atoms, out to about the second neighbours, and every method takes the outer ones' part from there. HSE06 and PBEsol take the change from the small supercell to the large one from r²SCAN. Further out, to about 11 Å, the change in the force constants comes from the defect's strain and the pure crystal's third-order constants.", "Each phonon's rate of scattering is the T-matrix's, which holds to all orders for one defect in an endless crystal (after Mingo and others, 2010). It's averaged over the defect's orientations, multiplied by the concentration, and added to the phonon's other rates. A rate that is given for a frequency is a weighted mean over the phonons within about 12% of it, each scaled to it as the fourth power (or within about 20% and as the square, for the pure crystal's). So near a sharp resonance it can be far from the rate at that very frequency. Mass and bonds interfere, so their separate parts don't add up to the whole. A resonance here is a frequency at which one scattering channel's phase shift rises through an odd multiple of π/2, where that channel scatters as strongly as it can. It may be sharp or very broad, and is counted only if the shift goes on by at least 0.1π before it falls back. The shifts are found with the crystal's spectrum smoothed over about 0.2% of its highest frequency, so a resonance that needs a sharper feature of that spectrum, such as a flat band's edge, isn't counted. In 200 tests on coarser grids of frequencies and wavevectors, 96% gave the same result within 3%. In the others the lowest resonance moved by up to 60%, or was found on only one grid.", "The pure crystal was relaxed in each method, at 0 K and with no thermal expansion. HSE06's was relaxed in r²SCAN with the hybrid's change in the forces and stress added, as found in a supercell of 64 atoms.", "Its harmonic force constants come from moving each atom by ±0.02 Å, in r²SCAN in a supercell of 216 atoms. HSE06's and PBEsol's are those, plus the method's own difference from r²SCAN in 64 atoms. Each supercell has one k-point, away from Γ, and a cutoff of 420 eV. The host's Ga has its d shell in the PAW core. The dipoles' long-range part has VASP's Born charges in PBEsol, and the electronic permittivity in r²SCAN from our DFT code. It's multiplied by 1.01 in HSE06 and 0.88 in PBEsol, as fitted to their distant force constants.", "Its third- and fourth-order constants were fitted to the forces in small, randomly shaken supercells, in r²SCAN and in PBEsol. HSE06 has no fit of its own. It takes r²SCAN's, with the third order multiplied by 1.03, the ratio of the two methods' cubic forces in one shaken supercell.", "The conductivity is the lattice's alone, with three-phonon, four-phonon and natural isotope scattering, and is a mean over directions unless one is named. Relaxation times were summed over a mesh of 29,791 wavevectors, except in the three lowest branches, which our own script summed over 6,000 distinct ones that crowd towards Γ. There the three- and four-phonon rates are interpolated, with the three-phonon ones near Γ calculated on meshes two and four times as fine. For longer waves than were calculated, both are taken to fall as the square of the frequency. What the full solution of the Boltzmann equation adds to the relaxation times' result was taken from a mesh of 9,261 wavevectors, and the tunnelling between branches was added."], "known_error": "This method missed our pass mark against measurements at 300 K. For 11 impurities that give few free carriers, r²SCAN's added thermal resistivity is typically off by a factor of 1.6, either way, where the mark was 1.5. The worst three are off by 2.5 to 3, and the conductivity itself typically by 22%. Of 21 pairs of their samples that differ clearly, 15 are in the right order. A twelfth impurity gave no result. It's much worse for dopants that give free carriers. For five in Si, 3C-SiC and GaN, the measured added resistivity is typically four times r²SCAN's, and can be far more, probably because the carriers' own scattering is left out. So these values aren't those of a crystal with that many free carriers. The change in the force constants is cut off beyond the nearest atoms, in every method alike. Against r²SCAN's own forces for a frozen sound wave, on ten dopants, that put the bonds' part of the scattering off by about 10% in the middle of the acoustic band, and by a typical factor of 1.5 (2.7 at worst) at the lowest frequencies tested, either way. Against published calculations of 12 defects, r²SCAN's added resistivity is within 40% for nine. For three shallow dopants it's about two to four times smaller than theirs, which we haven't explained."}, "results": {"r²SCAN": {"mean_conductivity_at_300_K_without_free_carriers_W_per_m_K": {"pure": 43.2, "1e17 per cm³": 43.1, "1e18 per cm³": 43.0, "1e19 per cm³": 41.7, "1e20 per cm³": 33.5, "1e21 per cm³": 17.0}, "defects_per_cm3_that_lower_it_by": {"a tenth": 3.4e+19, "half": 5.1e+20}, "with_1e20_defects_per_cm3": {"fall_at_300_K_percent": 22, "added_thermal_resistivity_at_300_K_m_K_per_kW": 6.7, "conductivity_at_300_K_with_part_of_the_scattering_W_per_m_K": {"the change of mass alone": 35.7, "the change of the bonds alone": 37.2}, "other_conductivities_W_per_m_K": {"at 200 K": {"pure": 70.5, "with_defects": 49.2}, "at 400 K": {"pure": 30.7, "with_defects": 25.3}, "at 600 K": {"pure": 19.0, "with_defects": 16.8}, "with boundaries that limit free paths to 20 nm, at 300 K": {"pure": 7.19, "with_defects": 6.08}, "with boundaries that limit free paths to 100 nm, at 300 K": {"pure": 16.6, "with_defects": 12.9}, "with boundaries that limit free paths to 1000 nm, at 300 K": {"pure": 31.2, "with_defects": 23.4}}, "below_which_half_of_the_heat_is_carried_by_relaxation_times_at_300_K": {"frequency_THz": {"pure": 1.8}, "free_path_nm": {"pure": 190}}, "mean_scattering_rates_of_phonons_at_300_K_per_ns": {"0.5 THz": {"by_the_defects": 0.012, "by_their_mass_alone": 0.0064, "by_their_bonds_alone": 0.0052, "in_the_pure_crystal": 2.2}, "1 THz": {"by_the_defects": 0.25, "by_their_mass_alone": 0.14, "by_their_bonds_alone": 0.1, "in_the_pure_crystal": 4.8}, "1.5 THz": {"by_the_defects": 2.0, "by_their_mass_alone": 1.6, "by_their_bonds_alone": 0.69, "in_the_pure_crystal": 9.0}, "2 THz": {"by_the_defects": 18, "by_their_mass_alone": 16, "by_their_bonds_alone": 9.3, "in_the_pure_crystal": 30}, "3 THz": {"by_the_defects": 22, "by_their_mass_alone": 11, "by_their_bonds_alone": 15, "in_the_pure_crystal": 49}, "4 THz": {"by_the_defects": 9.5, "by_their_mass_alone": 2.5, "by_their_bonds_alone": 2.3, "in_the_pure_crystal": 85}}}, "lowest_resonance": "none up to 4.7 THz, below which over 90% of the pure crystal's heat is carried", "the_guest's_neighbours": [{"to": "4 As", "distance_Å": 2.62, "stretching_constant_eV_per_Å2": 6.1}], "Ga's_neighbours_in_the_pure_crystal": [{"to": "4 As", "distance_Å": 2.46, "stretching_constant_eV_per_Å2": 5.9}], "principal_stiffnesses_against_moving_that_atom_alone_eV_per_Å2": {"Sb": [11.5, 11.5, 11.5], "Ga in the pure crystal": [9.6, 9.6, 9.6]}}, "HSE06": {"mean_conductivity_at_300_K_without_free_carriers_W_per_m_K": {"pure": 46.9, "1e17 per cm³": 46.9, "1e18 per cm³": 46.7, "1e19 per cm³": 45.3, "1e20 per cm³": 36.4, "1e21 per cm³": 18.5}, "defects_per_cm3_that_lower_it_by": {"a tenth": 3.4e+19, "half": 5.2e+20}, "with_1e20_defects_per_cm3": {"fall_at_300_K_percent": 22, "added_thermal_resistivity_at_300_K_m_K_per_kW": 6.1, "conductivity_at_300_K_with_part_of_the_scattering_W_per_m_K": {"the change of mass alone": 38.5, "the change of the bonds alone": 40.3}, "other_conductivities_W_per_m_K": {"at 200 K": {"pure": 76.5, "with_defects": 53.6}, "at 400 K": {"pure": 33.4, "with_defects": 27.6}, "at 600 K": {"pure": 20.8, "with_defects": 18.3}, "with boundaries that limit free paths to 20 nm, at 300 K": {"pure": 7.42, "with_defects": 6.27}, "with boundaries that limit free paths to 100 nm, at 300 K": {"pure": 17.3, "with_defects": 13.5}, "with boundaries that limit free paths to 1000 nm, at 300 K": {"pure": 33.3, "with_defects": 25.0}}, "below_which_half_of_the_heat_is_carried_by_relaxation_times_at_300_K": {"frequency_THz": {"pure": 1.8}, "free_path_nm": {"pure": 220}}, "mean_scattering_rates_of_phonons_at_300_K_per_ns": {"0.5 THz": {"by_the_defects": 0.011, "by_their_mass_alone": 0.0061, "by_their_bonds_alone": 0.0045, "in_the_pure_crystal": 1.9}, "1 THz": {"by_the_defects": 0.22, "by_their_mass_alone": 0.13, "by_their_bonds_alone": 0.087, "in_the_pure_crystal": 4.4}, "1.5 THz": {"by_the_defects": 1.6, "by_their_mass_alone": 1.4, "by_their_bonds_alone": 0.57, "in_the_pure_crystal": 7.9}, "2 THz": {"by_the_defects": 13, "by_their_mass_alone": 15, "by_their_bonds_alone": 7.5, "in_the_pure_crystal": 27}, "3 THz": {"by_the_defects": 23, "by_their_mass_alone": 11, "by_their_bonds_alone": 16, "in_the_pure_crystal": 50}, "4 THz": {"by_the_defects": 9.6, "by_their_mass_alone": 2.3, "by_their_bonds_alone": 2.5, "in_the_pure_crystal": 70}}}, "lowest_resonance": "none up to 4.8 THz, below which over 90% of the pure crystal's heat is carried", "the_guest's_neighbours": [{"to": "4 As", "distance_Å": 2.6, "stretching_constant_eV_per_Å2": 6.7}], "Ga's_neighbours_in_the_pure_crystal": [{"to": "4 As", "distance_Å": 2.45, "stretching_constant_eV_per_Å2": 6.1}], "principal_stiffnesses_against_moving_that_atom_alone_eV_per_Å2": {"Sb": [12.2, 12.2, 12.2], "Ga in the pure crystal": [10.0, 10.0, 10.0]}}, "PBEsol": {"mean_conductivity_at_300_K_without_free_carriers_W_per_m_K": {"pure": 36.9, "1e17 per cm³": 36.9, "1e18 per cm³": 36.8, "1e19 per cm³": 35.8, "1e20 per cm³": 29.3, "1e21 per cm³": 15.8}, "defects_per_cm3_that_lower_it_by": {"a tenth": 3.7e+19, "half": 6.3e+20}, "with_1e20_defects_per_cm3": {"fall_at_300_K_percent": 21, "added_thermal_resistivity_at_300_K_m_K_per_kW": 7.1, "conductivity_at_300_K_with_part_of_the_scattering_W_per_m_K": {"the change of mass alone": 30.9, "the change of the bonds alone": 32.1}, "other_conductivities_W_per_m_K": {"at 200 K": {"pure": 61.0, "with_defects": 43.8}, "at 400 K": {"pure": 26.2, "with_defects": 22.0}, "at 600 K": {"pure": 16.1, "with_defects": 14.4}, "with boundaries that limit free paths to 20 nm, at 300 K": {"pure": 6.14, "with_defects": 5.29}, "with boundaries that limit free paths to 100 nm, at 300 K": {"pure": 13.6, "with_defects": 10.9}, "with boundaries that limit free paths to 1000 nm, at 300 K": {"pure": 25.8, "with_defects": 19.9}}, "below_which_half_of_the_heat_is_carried_by_relaxation_times_at_300_K": {"frequency_THz": {"pure": 1.6}, "free_path_nm": {"pure": 250}}, "mean_scattering_rates_of_phonons_at_300_K_per_ns": {"0.5 THz": {"by_the_defects": 0.015, "by_their_mass_alone": 0.008, "by_their_bonds_alone": 0.0063, "in_the_pure_crystal": 1.9}, "1 THz": {"by_the_defects": 0.32, "by_their_mass_alone": 0.2, "by_their_bonds_alone": 0.12, "in_the_pure_crystal": 5.0}, "1.5 THz": {"by_the_defects": 3.2, "by_their_mass_alone": 3.1, "by_their_bonds_alone": 1.4, "in_the_pure_crystal": 11}, "2 THz": {"by_the_defects": 35, "by_their_mass_alone": 18, "by_their_bonds_alone": 26, "in_the_pure_crystal": 44}, "3 THz": {"by_the_defects": 20, "by_their_mass_alone": 10, "by_their_bonds_alone": 15, "in_the_pure_crystal": 70}, "4 THz": {"by_the_defects": 13, "by_their_mass_alone": 3.4, "by_their_bonds_alone": 3.4, "in_the_pure_crystal": 130}}}, "lowest_resonance": "none up to 4.3 THz, below which over 90% of the pure crystal's heat is carried", "the_guest's_neighbours": [{"to": "4 As", "distance_Å": 2.62, "stretching_constant_eV_per_Å2": 6.0}], "Ga's_neighbours_in_the_pure_crystal": [{"to": "4 As", "distance_Å": 2.46, "stretching_constant_eV_per_Å2": 5.9}], "principal_stiffnesses_against_moving_that_atom_alone_eV_per_Å2": {"Sb": [10.7, 10.7, 10.7], "Ga in the pure crystal": [9.3, 9.3, 9.3]}}}, "agreement": "At 300 K, 1e20 of these defects per cm³ lower the mean conductivity by 22% in r²SCAN, 22% in HSE06 and 21% in PBEsol. So the methods agree closely on the added resistivity, whose largest value is 1.16 times the smallest. Beside that of the Ga that it replaces, the guest's mean stiffness is 19% higher in r²SCAN, 23% higher in HSE06 and 15% higher in PBEsol. In every method the changes of mass and of the bonds scatter about equally. None of them has a resonance in the range that was searched.", "structure": {"host": {"cell_in_Å": {"r²SCAN": {"a": 5.672}, "HSE06": {"a": 5.667}, "PBEsol": {"a": 5.683}}, "sites_in_r²SCAN": [["Ga", "4a", 0.0, 0.0, 0.0], ["As", "4c", 0.25, 0.25, 0.25]], "starting_structure": "a measured one from the Crystallography Open Database"}, "the_guest's_place_in_r²SCAN_as_fractions_of_the_cell": [0.999, 0.999, 0.001], "nearby_atoms_in_r²SCAN_in_Å_from_the_guest_with_x_along_a_and_y_in_the_plane_of_a_and_b": [["Sb", 0.0, 0.0, 0.0], ["As", 1.52, 1.52, 1.5], ["As", -1.51, -1.51, 1.51], ["As", -1.5, 1.52, -1.52], ["As", 1.52, -1.5, -1.52], ["Ga", -2.89, -2.89, -0.06], ["Ga", 0.06, -2.89, 2.89], ["Ga", -2.89, 0.06, 2.89], ["Ga", -2.88, -0.05, -2.89], ["Ga", 2.89, -0.05, 2.88], ["Ga", 2.89, -2.88, 0.05], ["Ga", -0.05, -2.88, -2.89], ["Ga", -2.88, 2.89, 0.05], ["Ga", -0.05, 2.89, 2.88], ["Ga", 2.9, 2.9, -0.06], ["Ga", 0.06, 2.9, -2.9], ["Ga", 2.9, 0.06, -2.9]]}, "notes": {"on all the methods": ["These values are for this defect alone, spread at random, with no clusters or precipitates. The higher concentrations may be far more than the crystal can dissolve.", "A charged defect comes with free carriers or with other defects that balance its charge, and their own scattering is left out, as is any heat that carriers conduct. For a shallow dopant, the free carriers can scatter more than the dopant does.", "The charge's pull on the ions is included only within the supercell. In 16 tests in r²SCAN, carrying it on to 11 Å by Coulomb's law typically raised the added resistivity by about 10% (from −4 to +21%), so it's probably a little low here, unless other charges screen that pull. The rates at the lowest frequencies typically rose by half, and at most nearly threefold, while some others fell. In 56 more tests it moved the lowest resonance by over 10% in about a tenth, and at most by a factor of two.", "Spin–orbit coupling is left out.", "In r²SCAN, the added resistivity at 1e20 per cm³ changes by 0.9% without the finest mesh of wavevectors, by relaxation times, and by 20% if the second neighbours' own force constants come from the strain alone. So the change in the bonds reaches far, and some of it probably lies beyond the atoms that were moved.", "In the small supercell, one k-point leaves a force of up to 0.10 eV/Å in r²SCAN on the structure that was relaxed with several. So the defect feels its periodic images strongly there, and the other methods' differences from r²SCAN are less sure.", "The pure crystal's own force constants and scattering rates were calculated once beforehand, in 113 core-hours, which the runs below leave out.", "VASP prints its BRMIX warning once in a charged cell's first, rough run, since that starts from neutral atoms' density. That one is harmless."]}, "run_times": ["r²SCAN relaxation in VASP, 2 runs (64 to 216 atoms): 495 to 737 s each on 32 vCPUs (AMD EPYC, Intel Xeon).", "r²SCAN relaxation in VASP (64 atoms): 183 s on 16 vCPUs (AMD EPYC).", "r²SCAN force constants in VASP (64 atoms): 536 s on 16 vCPUs (Intel Xeon).", "the change in the force constants, and the supercell's stability, 4 runs: 1 to 2 s each on 4 vCPUs (AMD EPYC, Intel Xeon).", "r²SCAN force constants in VASP, 2 runs (216 atoms): 1,173 to 1,830 s each on 32 vCPUs (AMD EPYC, Intel Xeon).", "the T-matrix, and the Boltzmann equation in phono3py, 3 runs: 275 to 346 s each on 16 vCPUs (AMD EPYC, Intel Xeon).", "the scattering's phase shifts, for any resonances, 3 runs: 55 to 74 s each on 16 vCPUs (AMD EPYC, Intel Xeon).", "HSE06 relaxation in VASP (64 atoms): 357 s on 16 vCPUs (Intel Xeon).", "HSE06 force constants in VASP (64 atoms): 1,098 s on 16 vCPUs (Intel Xeon).", "PBEsol relaxation in VASP (64 atoms): 61 s on 16 vCPUs (AMD EPYC).", "PBEsol force constants in VASP (64 atoms): 201 s on 16 vCPUs (AMD EPYC)."]}